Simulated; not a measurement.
{"step": "cyclo[CCHCHCHCH]* → cyclo[CCCHCHCH]* + H*", "face": "β-Mo₂N(001)", "about": "Part of a network of reactions for the thermal atomic layer deposition of Mo2N on itself. The slab was cut from the crystal at rev-vdW-DF2's lattice (a = 4.244, c = 7.987 Å), and is 10.3 Å thick, with its lowest 67% of atoms held and Mo and N outermost. In rev-vdW-DF2 it had the lowest surface energy of 12 endings with the film's own formula, of 8 low-index faces that aren't polar, each in its smallest cell. In rev-vdW-DF2's tests of this slab with Cl, CO and an adatom, a finer k-mesh than the energies' moved an energy of adsorption by up to 0.03 eV (1.3%), a wider cell (where the site was the same) by 0.01 eV (0.4%), and more held layers by 0.01 eV (0.6%), where the percentages are of those energies' mean size. In rev-vdW-DF2 3.5% of the bulk crystal's phonon modes are imaginary, down to 125i cm⁻¹, so it may distort, though this slab didn't. By that functional's static energies this ending would take up more N wherever the film is stable, so a lone fragment here binds to a face that would probably be partly covered. Vibrations are taken on a rigid slab, so by the reduced mass the stretch of a bond to one of its N, other than H's, can be a quarter or more too low. The film is taken to be this form of the crystal, though it may grow in another, or be amorphous.", "method": "Plane-wave PAW DFT in our DFT code. rev-vdW-DF2 made the structures and vibrations, from starts that learned potentials proposed, and r²SCAN+rVV10, optB88-vdW and RPBE are single points on those structures. optB88-vdW is close kin to rev-vdW-DF2, so their agreement shows little, and RPBE has no dispersion, so it binds large fragments too weakly. A star marks what is adsorbed. Each fragment is alone in its cell on a clean face, where a film that grows is crowded and rough. Energies are electronic, with no zero-point energy unless they say so. The slab is Mo72N36, with its lowest 72 atoms held, in a cell of 1.08 nm² by 27.5 Å, with a dipole correction. Its k-mesh is 2×2 shifted for structures and 3×3 shifted for energies, which are extrapolated from a Gaussian smearing of 0.2 eV. Each energy had a search for lower electronic states. rev-vdW-DF2's also tested for a magnet, and the other methods have spin only where it found one. Wavenumbers are with the slab held still, so by the reduced mass the stretch of a bond to one of its atoms is too low, by up to about half where that atom is much the lighter. Reactants and products are each at their lowest found, and apart, from runs that aren't among those timed here. Atoms count as bonded within 1.22 times the sum of their covalent radii plus 0.1 Å, and hollows of different stacking aren't told apart.", "search": "The learned potential PET-MAD began 18 scans and 40 guesses with the bonds half made, and refined the lowest, which it also tried at 24 other places. Another learned potential climbed from 32 copies of the lowest tops. DFT tried 1 of the lowest paths, and a lower one may exist. Moves between sites and conformers are taken to be faster than the step. One calculator jumped between all these structures, which is the likely cause of any warning on its trajectory's energy.", "known_errors": ["Against 15 barriers of small molecules on Ru, Rh, Ir and NiAl, derived from measurements (three are those of functionals that match molecular beams, one of them RPBE), the mean absolute error was 0.41 eV (46% of the mean size) in rev-vdW-DF2, 0.50 (55%) in r²SCAN+rVV10, 0.35 (39%) in optB88-vdW and 0.16 (18%) in RPBE. On average rev-vdW-DF2 put the 7 from the gas 0.56 eV (77%) too low, the 5 splittings on the surface 0.29 eV (31%) too low and the 3 recombinations 0.28 eV (22%) too high. In rev-vdW-DF2, 29 differences between them of over 0.2 eV (0.87 on average) were 58% off, and 86% had the right sign. So rev-vdW-DF2 missed our pass mark (0.2 eV and 25%, with differences under 50% off and 85% right in sign). RPBE met it. Trends between faces are barely tested. No measured case had a halogen, a precursor or a large ligand, or was on Mo or a silicide.", "A random 162 steps were searched again on PET-MAD alone, about three times as hard and from another seed. In rev-vdW-DF2 its top was over 0.1 eV lower (about 14% of a typical barrier) in 24, and that much higher in 11. Only 10 of the lower ones were converged saddles that lead to the products, and those were at most 0.5 eV lower.", "As a test of the program alone, VASP made r²SCAN+rVV10 single points on the same structures for 1099 steps of smaller fragments without spin. Its barriers differed from our DFT code's by a mean 0.004 eV (0.6% of their mean size), and by at most 0.03."], "outcome": "The top is a saddle that was converged on DFT's forces, with a negative curvature along its mode. DFT relaxations from its two sides gave the structures before and after it. Those could stop at 0.05 eV/Å, so either may be a shelf and no true minimum.", "top_above_the_reactants_eV": {"rev-vdW-DF2": 0.56, "r²SCAN+rVV10": 0.59, "optB88-vdW": 0.58, "RPBE": 0.56, "range": "0.03 eV, 5% of their mean size (0.03 eV without RPBE)"}, "reaction_energy_eV": {"rev-vdW-DF2": -0.08, "r²SCAN+rVV10": -0.05, "optB88-vdW": -0.03, "RPBE": -0.04, "range": "0.05 eV, of values near zero (0.05 eV without RPBE)", "signs": "too near zero to tell"}, "rates": {"about": "By transition-state theory, at kT/h over the highest in free energy of the top and the two sides, with no tunnelling, diffusion or count of equivalent paths. Where two fragments meet, a constant is per site, and is to be multiplied by both coverages. The adsorbate's atoms vibrate harmonically on a rigid slab, with imaginary modes and those under 50 cm⁻¹ raised to that, which understates the entropy of what is loosely bound.", "°C": [200, 300, 400], "forward": {"rev-vdW-DF2_zero_point_change_to_the_top_eV": -0.13, "rev-vdW-DF2_prefactor_over_the_top_at_300_°C_per_s": "1.0e+13", "log10_rate_constant_per_s": {"rev-vdW-DF2": [8.4, 9.2, 9.9], "r²SCAN+rVV10": [8.1, 9.0, 9.7], "optB88-vdW": [8.1, 9.1, 9.7], "RPBE": [8.3, 9.2, 9.8], "range": [0.3, 0.2, 0.2], "range_without_RPBE": [0.3, 0.2, 0.2]}}, "backward": {"rev-vdW-DF2_zero_point_change_to_the_top_eV": 0.02, "rev-vdW-DF2_prefactor_over_the_top_at_300_°C_per_s": "8.6e+12", "log10_rate_constant_per_s": {"rev-vdW-DF2": [5.9, 7.1, 8.0], "r²SCAN+rVV10": [5.9, 7.2, 8.0], "optB88-vdW": [6.1, 7.4, 8.2], "RPBE": [6.2, 7.4, 8.3], "range": [0.3, 0.3, 0.3], "range_without_RPBE": [0.2, 0.3, 0.2]}}}, "in_rev-vdW-DF2": {"apart": {"cyclo[CCHCHCHCH]*": "C to 2 Mo (×2); C to 1 Mo (×2); H to 1 Mo", "cyclo[CCCHCHCH]*": "C to 2 Mo (×2); C to 1 Mo (×2)", "H*": "H to 4 Mo"}, "along_the_path": {"before": {"eV_against_the_top_on_the_structures_mesh": -0.56, "parting_C8–H9_Å": 1.14, "bonded": "C to 2 Mo (×2); C to 1 Mo (×2); H to 1 Mo"}, "top": {"eV_against_the_top_on_the_structures_mesh": 0.0, "parting_C8–H9_Å": 1.75, "bonded": "C to 2 Mo (×2); C to 1 Mo (×2); H to 1 Mo"}, "after": {"eV_against_the_top_on_the_structures_mesh": -0.61, "parting_C8–H9_Å": 3.72, "bonded": "C to 2 Mo (×2); C to 1 Mo (×2); H to 4 Mo"}}, "at_the_top": {"bonds_to_the_slab_Å": {"C1–Mo(s)": [2.1, 2.35], "C2–Mo(s)": [2.44], "C6–Mo(s)": [2.43], "C8–Mo(s)": [2.17, 2.27], "H9–Mo(s)": [1.75]}, "own_bonds_Å": {"C1–C2": 1.46, "C2–H3": 1.09, "C2–C4": 1.42, "C4–H5": 1.09, "C4–C6": 1.42, "C6–H7": 1.09, "C1–C8": 1.45, "C6–C8": 1.44}, "bader_charge_e": -1.23, "bader_charges_e": {"C1": -0.44, "C2": -0.17, "H3": 0.04, "C4": -0.02, "H5": 0.04, "C6": -0.18, "H7": 0.04, "C8": -0.36, "H9": -0.18}, "work_function_eV": {"clean": 4.15, "with_it": 4.12}, "d_band_centre_of_the_bonded_atoms_when_clean_eV": -0.3, "largest_move_of_a_slab_atom_Å": 0.17, "wavenumbers_cm-1": "701i 160 166 249 265 288 359 557 585 614 714 722 815 841 858 988 1026 1064 1081 1190 1246 1341 1357 1689 3084 3092 3109", "structure_Å": "C1 0.00 0.00 1.28; C2 0.44 1.10 2.12; H3 1.45 1.26 2.51; C4 -0.72 1.72 2.65; H5 -0.72 2.56 3.36; C6 -1.89 1.09 2.15; H7 -2.90 1.25 2.53; C8 -1.45 0.03 1.27; H9 -2.42 -1.41 1.48; Mo(s) 0.76 1.61 -0.24; Mo(s) 0.76 -1.27 -0.21; Mo(s) -2.13 1.61 -0.21; Mo(s) -2.24 -1.29 -0.26"}}, "run_times": ["a search for a fragment's poses with the learned potential PET-MAD (117 atoms): 636 s on 16 vCPUs (AMD EPYC).", "a search for a step's saddles with the learned potential PET-MAD (117 atoms): 892 s on 16 vCPUs (Intel Xeon).", "rev-vdW-DF2 search for a saddle and its ends in our DFT code, with the learned potential PET-MAD choosing the steps (117 atoms): 1,244 s on 16 vCPUs (Intel Xeon).", "rev-vdW-DF2 relaxation of a slab in our DFT code (108 atoms): 56 s on 16 vCPUs (AMD EPYC).", "rev-vdW-DF2 single point on a slab in our DFT code, with a search for lower electronic states, 3 runs (108 to 117 atoms): 31 to 1,487 s each on 16 vCPUs (AMD EPYC, Intel Xeon).", "r²SCAN+rVV10 single point on a slab in our DFT code, with a search for lower electronic states, 2 runs (108 to 117 atoms): 227 to 288 s each on 16 vCPUs (AMD EPYC).", "optB88-vdW single point on a slab in our DFT code, with a search for lower electronic states, 2 runs (108 to 117 atoms): 95 to 132 s each on 16 vCPUs (Intel Xeon).", "RPBE single point on a slab in our DFT code, with a search for lower electronic states, 2 runs (108 to 117 atoms): 79 to 122 s each on 16 vCPUs (AMD EPYC, Intel Xeon).", "searches for saddles and their ends with a learned potential, and not DFT (117 atoms): 26 s on one shared H100.", "rev-vdW-DF2 force constants of an adsorbate by finite differences in our DFT code, 2 runs (117 atoms): 557 to 1,000 s each on 16 vCPUs (AMD EPYC)."]}